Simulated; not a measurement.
{"formula": "CuMn5Se8", "space_group": "F-43m", "property": "band gap", "method": {"name": "HSE06, without phonons or spin–orbit coupling", "program": "dft", "known_error": "In our tests HSE06 and r²SCAN disagreed on which magnets are half-metals, as on Co₂MnSi and Co₂FeSi, and we have no test of one spin's gap against measurement."}, "notes": ["HSE06 exaggerates a metal's splitting of the spins, and can make a half-metal of one that really has no such gap, or no moments.", "The calculation keeps the crystal's symmetry, so it could miss a gap that needs orbitals or charges to order, or atoms to pair.", "The remaining notes are on the crystal's structure and ground state.", "Without a U, r²SCAN can turn an insulating sulfide or selenide with moments into a metal, as r²SCAN did GaV₄S₈ in our tests, though most such metals had no gap in HSE06 either.", "r²SCAN can give a metal moments that are too large, or that the real one lacks, and can choose the wrong order.", "r²SCAN's large moments on Mn made several metals' volumes over 5% too large in our tests."], "caution": "The crystal's structure or ground state is in some doubt; see the notes after the results.", "values": {"band_gap_eV": 0.0, "gap_of_one_spin_eV": 2.32}, "structure": {"cell": {"a": 10.621}, "sites": [["Cu", "4a", 0, 0, 0], ["Mn", "4c", 0.25, 0.25, 0.25], ["Mn", "16e", 0.628, 0.628, 0.628], ["Se", "16e", 0.3843, 0.3843, 0.3843], ["Se", "16e", 0.8691, 0.8691, 0.8691]], "relaxed_in": "r²SCAN", "starting_structure": "a calculated one from the Alexandria database"}, "ground_state": {"method": "r²SCAN", "program": "dft", "energy_above_hull_meV_per_atom": 17, "band_gap_eV": 0.0, "magnetic_order": "ferromagnetic"}, "notes_on_the_results": {"notes": ["It is a half-metal in HSE06: the minority spin has a gap of 2.32 eV, with the Fermi level about 0.7 eV above the gap's lower edge.", "In r²SCAN it is a half-metal too.", "The remaining notes are on the crystal's structure and ground state.", "The Mn ions lie on a symmetry axis and, by a rough count from the net moment, may have their d level partly filled, and no run started from a Jahn–Teller distortion that alternates from ion to ion. So r²SCAN could have missed a gap that needs such a distortion, or an order of the orbitals or charges."]}, "run_times": {"this_property": ["HSE06 single point with band energies (14 atoms, 4×4×4 k-mesh, bands at 4 k-points, spin-polarised): 2.0 min on 16 vCPUs (AMD EPYC).", "HSE06 single point with band energies (14 atoms, 4×4×4 k-mesh, bands at 4 k-points, spin-polarised): 1.8 min on 32 vCPUs (Intel Xeon).", "PBEsol+U single point, 2 runs (14 atoms, 2×2×2 k-mesh, spin-polarised): 6 to 7 s each on 4 vCPUs (AMD EPYC).", "PBEsol+U search for the lowest filling of the orbitals (14 atoms, 2×2×2 k-mesh, spin-polarised, light settings): 10 s on 4 vCPUs (AMD EPYC).", "Together these used 92 vCPU-minutes."]}}